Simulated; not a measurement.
{"formula": "VFeRuGa", "space_group": "F-43m", "property": "optical response and colour of a metal", "method": {"name": "r²SCAN", "program": "dft", "known_error": "In our tests on 21 metals, its reflectance near 633 nm missed the measured one by 4 percentage points in the median, but by 19 to 28 in copper, TiN and AuAl₂, and in an earlier test by 38 in VN."}, "notes": ["The spectrum is that of independent particles, without local fields or spin–orbit coupling. The free electrons' damping isn't calculated, but taken as 0.1 eV. The transitions between bands are smeared by 0.1 eV, and their lifetimes, which would smooth peaks and dips, are left out.", "A reflectance is a flat surface's at normal incidence, and the colour is that of its mirror reflection in daylight. They and ε are means over polarisations. The film is free-standing and has that mean ε, and the sunlight is AM1.5G. The sphere is far smaller than the wavelength, and a value for a range is a mean over photon energy.", "These are the figures of the magnetic order that is given, and can change much with that order. The plasma energy and colour can be far off if the moments are false. Its magnetic order, with its orbitals, has less symmetry than the structure, and so adds to any difference between polarisations. Domains, or warmth, would average that part out.", "The remaining notes are on the crystal's structure and ground state.", "r²SCAN puts the magnetic metals Cr, Fe and Co too low in energy beside many of their compounds, so one that has been made can seem unstable, most of all where that element is among its competing phases."], "caution": "Some of these results are doubtful; see the notes after them.", "structure": {"cell": {"a": 5.853}, "sites": [["V", "4a", 0, 0, 0], ["Fe", "4c", 0.25, 0.25, 0.25], ["Ru", "4d", 0.75, 0.75, 0.75], ["Ga", "4b", 0.5, 0.5, 0.5]], "relaxed_in": "r²SCAN", "starting_structure": "a calculated one from the Open Quantum Materials Database"}, "values": {"unscreened_plasma_energy_of_free_electrons_eV": null, "lowest_plasmon_eV": null, "interband_onset_eV": null, "reflectance_percent": {"450 nm": 67, "550 nm": 64, "633 nm": 65, "650 nm": 65}, "permittivity_at_633_nm": {"ε1": 18, "ε2": 53}, "interband_ε2": {"0.5 eV": 10, "0.75 eV": 19, "1 eV": 31, "1.25 eV": 25, "1.5 eV": 37, "2 eV": 51, "3 eV": 26, "5 eV": 9.4}, "colour_CIELAB": {"L*": 84, "a*": 1, "b*": -2, "C*": 2}, "sunlight_absorbed_by_an_opaque_piece_percent": 38, "daylight_through_a_10_nm_film_percent": 8, "width_of_hyperbolic_range_eV": null, "absorption_of_a_small_sphere_in_water_um2_per_um3": {"400 to 700 nm": 6.5, "700 to 1350 nm": 1.6}, "mean_interband_ε2_from_800_to_2500_nm": 25}, "ground_state": {"method": "r²SCAN", "program": "dft", "energy_above_hull_meV_per_atom": 57, "magnetic_order": "antiferromagnetic"}, "notes_on_the_results": {"notes": ["In this method it is a semimetal, whose few free carriers depend on how the Fermi level is smeared. Their plasma energy comes out about 1.2 eV, which is too rough to count as a value, and the plasmon gets none either.", "Up to 8 eV, the mean ε₂ of the transitions between bands has a local peak of 54 at 1.9 eV. It is already over 1 at 0.3 eV, the lowest energy that is looked at, so no onset is given.", "At 633 nm, depending on the polarisation, the reflectance runs from 62 to 66%, a contrast of 4 points.", "The absorption of a small sphere of it in water has no strong, clear peak between 0.5 and 5 eV, but rises to 57 μm² per μm³ by 5 eV. The sphere's plasmon needs ε₁ near −3.5 and a small ε₂.", "From 2.49 eV to 2.57 eV, ε₁ is negative for one polarisation and positive for another. But to count as hyperbolic it has to be larger in size than ε₂ in both, and no such range is 0.05 eV wide. Within that stretch it comes nearest at 2.53 eV, where ε is −1.8 + 43i at 35° from c and 1.7 + 42i at 55° from a.", "The order of its spins splits polarisations that the structure makes alike, so its contrast between polarisations and any hyperbolic range may owe something to that order, and aren't given as values.", "The remaining notes are on the crystal's structure and ground state.", "Only some starts reach its moments, and DFT often gives such a metal moments that the real one lacks, so this one's may not be real."]}, "run_times": {"this_property": ["r²SCAN single point with independent-particle optics (8 atoms, 2,048 k-points, 122 bands, k·p interpolation between the k-points, spin-polarised): 2.0 min on 16 vCPUs (AMD EPYC)."]}}